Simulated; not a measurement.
{"material": "amorphous Sc₀.₇Mg₀.₃O₁.₃₅ on monolayer WS₂", "family": "amorphous insulators on monolayer channels", "design": {"channel": "WS2", "host": "Sc", "guest": "Mg", "share": 0.3, "nitrogen": 0}, "what": "one periodic stack of amorphous Sc₀.₇Mg₀.₃O₁.₃₅ and monolayer WS₂, with two interfaces", "formula": "Mg16Sc38W12H8O77S24", "method": "A stack is periodic, with one perfect trigonal prismatic sheet of 12 formula units between the two faces of a film of the insulator. The film was melted and quenched alone by the learned potential PET-MAD, with every mass set to 25 u, and four hydrogens on each face, which extra anions balance (two H₂O in an oxide). Restraints kept it within 21 Å, the anions apart, and each hydrogen on an anion near its face. That potential, with D3's dispersion, laid the sheet on the film and set the stack's height. Then r²SCAN+rVV10 relaxed its atoms for up to about eight steps at Γ, and r²SCAN at one other k-point lined up the sheet and the film's middle by the potentials at their atoms. The insulator's edges are medians over 6 cells of the glass alone, which PET-MAD quenched and r²SCAN relaxed. They are from PBE0 with 1/ε∞ of exact exchange, in one snapshot of PET-MAD's zero-point and 300 K vibrations. The sheet is cut from the 2H crystal, as r²SCAN+rVV10 relaxes that. Its edges are the free sheet's in HSE06, each moved as spin–orbit coupling moves r²SCAN's. The code is our DFT code, but for the crystal, the spin–orbit shifts and the glass's ε∞, which are VASP's.", "check_against_measurements": {"summary": "This method failed its check, against 20 barriers for holes by photoemission on MoS₂ and WS₂ of one or more layers. A change of insulator was 1.31 eV off (root mean square), where 0.5 was allowed and predicting no change gives 1.28. The values were 1.0 eV off, and the worst, one each of TiO₂ and ZnO, 2.5 eV. Three changes of channel on silica were 0.95 eV off, against 0.57. Six conduction edges by internal photoemission were from 0.4 eV too low to 1.4 eV too high. These figures are from before hydrogen was tethered to the anions in the melt. The channel's gap, which the barrier for electrons subtracts, is unchecked, as are the density, the permittivity and the bonds.", "properties": {}}, "caveats": ["The barriers rest on the dipoles of the film's faces, which the potential and the assumed amount of hydrogen set, and the standard errors leave that out. The potential feels no long-range field, and nothing keeps a film unpolarised. So a stack's barriers are for the film's middle, between faces whose own can differ by 2 eV. An insulator that is grown on a sheet may meet it quite differently, and its screening of the sheet's gap isn't included.", "A stack has a gap if r²SCAN gives it over 0.3 eV at its one k-point. The others are averaged in, and the mean is unsound if they are the majority.", "By our own rule, a cell is partly crystallised if its cations' strongest Bragg peak is over half a perfect crystal's. Glassy ones have 0.15 to 0.4 of it, and some lie between.", "The hybrid's gaps of these glasses can miss those of real films by about 2 eV either way. Silica's is 9.9 eV against a measured 8.9 (Afanas'ev and Stesmans, 2000).", "The quick quench leaves defects in some films, such as molecules of water, or silicon with under four anions."], "this_stack": {"electron_barrier_ev": 2.364, "hole_barrier_ev": 1.391, "r2scan_gap_at_one_k_point_ev": 2.035}, "mean_of_all_stacks": {"electron_barrier_ev": 2.591, "hole_barrier_ev": 1.164, "percent_with_a_gap": 100.0}, "partly_crystallised": false, "strongest_bragg_peak_of_the_cations": 0.216, "closest_pair_across_without_hydrogen": {"atoms": "S–O", "angstrom": 2.79}, "hydrogens_on_no_anion": 0, "oxygens_with_two_or_more_hydrogens": 0, "quench_ps": 14.7, "structure_from_learned_potential": {"lattice_angstrom": [[10.97, 0.0, 0.0], [-5.485, 9.5, 0.0], [0.0, 0.0, 23.531]], "sites_fractional": [["W", 0.1618, 0.687, 0.0635], ["S", 0.8288, 0.3534, 0.9957], ["S", 0.831, 0.3572, 0.1268], ["W", 0.3282, 0.0211, 0.0645], ["S", 0.9974, 0.6889, 0.9958], ["S", 0.9939, 0.6861, 0.1292], ["W", 0.1606, 0.1853, 0.0653], ["S", 0.8282, 0.8524, 0.9967], ["S", 0.8294, 0.8542, 0.1301], ["W", 0.328, 0.5192, 0.0647], ["S", 0.9966, 0.1858, 0.9971], ["S", 0.9929, 0.1877, 0.1302], ["W", 0.4956, 0.8549, 0.064], ["S", 0.1652, 0.522, 0.9965], ["S", 0.161, 0.5204, 0.1298], ["W", 0.4953, 0.3536, 0.0643], ["S", 0.1626, 0.0214, 0.9978], ["S", 0.161, 0.019, 0.1313], ["W", 0.6634, 0.6866, 0.0642], ["S", 0.3266, 0.3503, 0.9995], ["S", 0.3289, 0.3538, 0.1313], ["W", 0.8286, 0.02, 0.0629], ["S", 0.4967, 0.6879, 0.9998], ["S", 0.496, 0.6874, 0.1305], ["W", 0.6619, 0.1868, 0.0623], ["S", 0.3288, 0.8559, 0.9986], ["S", 0.3284, 0.8534, 0.1307], ["W", 0.8288, 0.5219, 0.0618], ["S", 0.4942, 0.1875, 0.9971], ["S", 0.4968, 0.1881, 0.1297], ["W", 0.9958, 0.854, 0.0635], ["S", 0.6594, 0.52, 0.9968], ["S", 0.6636, 0.5202, 0.13], ["W", 0.9968, 0.354, 0.0623], ["S", 0.6611, 0.0189, 0.9963], ["S", 0.6628, 0.0213, 0.1287], ["O", 0.6454, 0.1204, 0.3326], ["O", 0.7404, 0.1269, 0.4691], ["O", 0.0611, 0.6483, 0.2607], ["O", 0.2651, 0.1797, 0.5496], ["Sc", 0.6742, 0.741, 0.4027], ["O", 0.217, 0.9359, 0.8496], ["Sc", 0.5999, 0.7127, 0.5482], ["Sc", 0.2374, 0.0855, 0.799], ["O", 0.6022, 0.8561, 0.3619], ["Sc", 0.8308, 0.0284, 0.52], ["O", 0.3765, 0.0977, 0.6434], ["O", 0.1997, 0.4992, 0.6934], ["Sc", 0.2303, 0.3742, 0.5375], ["Sc", 0.2211, 0.171, 0.6386], ["O", 0.7577, 0.6403, 0.454], ["Sc", 0.973, 0.893, 0.719], ["O", 0.4201, 0.1395, 0.7574], ["O", 0.0439, 0.6951, 0.4514], ["Sc", 0.0669, 0.2957, 0.3995], ["Sc", 0.5311, 0.4212, 0.4632], ["O", 0.4482, 0.5027, 0.535], ["Mg", 0.1855, 0.8463, 0.2837], ["O", 0.0919, 0.3724, 0.8223], ["O", 0.3821, 0.555, 0.7874], ["Sc", 0.0272, 0.2045, 0.7763], ["Sc", 0.8849, 0.6512, 0.2768], ["O", 0.7641, 0.8616, 0.7202], ["Sc", 0.7798, 0.5323, 0.7725], ["O", 0.3855, 0.7623, 0.8878], ["O", 0.5215, 0.0782, 0.5372], ["O", 0.4978, 0.5363, 0.3963], ["O", 0.5258, 0.0816, 0.8654], ["Sc", 0.9111, 0.8296, 0.5934], ["Sc", 0.5546, 0.9154, 0.8409], ["Sc", 0.3296, 0.1152, 0.3694], ["Sc", 0.3455, 0.4435, 0.7147], ["Mg", 0.5561, 0.2176, 0.2803], ["O", 0.3941, 0.2125, 0.4465], ["Sc", 0.079, 0.5559, 0.3339], ["O", 0.588, 0.5001, 0.7385], ["Mg", 0.5731, 0.1807, 0.4606], ["Sc", 0.0069, 0.3442, 0.6355], ["O", 0.7707, 0.0551, 0.8083], ["O", 0.2428, 0.7625, 0.3486], ["O", 0.1715, 0.1769, 0.3631], ["Sc", 0.4571, 0.9156, 0.3363], ["O", 0.9756, 0.4084, 0.4152], ["O", 0.2036, 0.6573, 0.8008], ["O", 0.975, 0.5838, 0.7494], ["Mg", 0.3345, 0.5646, 0.4215], ["Mg", 0.332, 0.3777, 0.3496], ["Mg", 0.6373, 0.885, 0.658], ["O", 0.9693, 0.9395, 0.5172], ["O", 0.2054, 0.2345, 0.7322], ["O", 0.0224, 0.8742, 0.2882], ["Mg", 0.7234, 0.0504, 0.3942], ["O", 0.256, 0.3646, 0.4519], ["O", 0.4774, 0.7898, 0.5757], ["Sc", 0.2603, 0.5489, 0.853], ["O", 0.6993, 0.6224, 0.5951], ["O", 0.2653, 0.8617, 0.525], ["O", 0.7094, 0.6828, 0.317], ["O", 0.018, 0.024, 0.7955], ["O", 0.0465, 0.9819, 0.6445], ["O", 0.6142, 0.0528, 0.6703], ["Sc", 0.1817, 0.1369, 0.47], ["O", 0.7093, 0.4446, 0.2688], ["O", 0.9736, 0.3741, 0.2765], ["Mg", 0.9048, 0.3011, 0.4964], ["O", 0.6917, 0.308, 0.759], ["O", 0.9121, 0.4736, 0.5165], ["O", 0.6562, 0.3676, 0.412], ["Sc", 0.8138, 0.5069, 0.5797], ["O", 0.3044, 0.6938, 0.4649], ["Mg", 0.5296, 0.4145, 0.5861], ["Sc", 0.0419, 0.6742, 0.6692], ["O", 0.4441, 0.9854, 0.4199], ["Sc", 0.4561, 0.8791, 0.4997], ["O", 0.2142, 0.4682, 0.354], ["O", 0.9433, 0.4842, 0.6386], ["O", 0.758, 0.8936, 0.5913], ["O", 0.6238, 0.7619, 0.8449], ["Sc", 0.8598, 0.5078, 0.4339], ["O", 0.8875, 0.7455, 0.7984], ["Sc", 0.6506, 0.1732, 0.5994], ["O", 0.845, 0.2092, 0.5784], ["Mg", 0.3592, 0.7032, 0.7431], ["Sc", 0.5431, 0.5495, 0.832], ["O", 0.6558, 0.346, 0.633], ["O", 0.828, 0.9873, 0.2615], ["O", 0.1763, 0.5182, 0.5672], ["O", 0.9071, 0.1449, 0.3528], ["O", 0.3665, 0.0251, 0.2993], ["O", 0.6732, 0.1833, 0.2265], ["O", 0.6705, 0.4702, 0.8442], ["O", 0.9265, 0.2603, 0.7182], ["O", 0.4832, 0.9042, 0.763], ["O", 0.486, 0.6712, 0.6763], ["Mg", 0.3362, 0.0429, 0.5605], ["O", 0.6279, 0.3766, 0.5257], ["Sc", 0.3718, 0.9687, 0.7057], ["Sc", 0.7203, 0.1456, 0.7437], ["O", 0.4122, 0.363, 0.653], ["O", 0.6454, 0.8373, 0.4806], ["Sc", 0.9847, 0.0061, 0.3318], ["O", 0.2696, 0.7676, 0.6712], ["O", 0.1352, 0.2788, 0.6113], ["O", 0.0021, 0.7093, 0.5805], ["O", 0.8766, 0.9035, 0.3991], ["Sc", 0.3225, 0.6496, 0.6248], ["O", 0.4887, 0.8272, 0.2605], ["O", 0.8962, 0.5792, 0.3529], ["Sc", 0.1214, 0.654, 0.5216], ["O", 0.3767, 0.2703, 0.8434], ["O", 0.1594, 0.8943, 0.7367], ["Sc", 0.0957, 0.7655, 0.8065], ["Mg", 0.2373, 0.8298, 0.4272], ["Mg", 0.0634, 0.4741, 0.7573], ["Sc", 0.529, 0.2959, 0.6993], ["O", 0.1613, 0.9685, 0.4222], ["Sc", 0.6451, 0.4753, 0.3406], ["Sc", 0.8009, 0.8792, 0.8062], ["O", 0.0194, 0.2022, 0.4878], ["O", 0.8773, 0.7094, 0.6784], ["Mg", 0.6704, 0.6584, 0.6815], ["Sc", 0.9599, 0.8204, 0.4515], ["Mg", 0.6457, 0.8069, 0.2856], ["O", 0.4506, 0.3016, 0.3243], ["Sc", 0.8106, 0.1741, 0.2828], ["O", 0.4003, 0.5042, 0.8958], ["Mg", 0.5571, 0.261, 0.8291], ["H", 0.7148, 0.2609, 0.2002], ["H", 0.8547, 0.9722, 0.2241], ["H", 0.9737, 0.4325, 0.2456], ["H", 0.4551, 0.8284, 0.223], ["H", 0.3562, 0.2939, 0.8803], ["H", 0.3254, 0.8005, 0.8972], ["H", 0.4428, 0.5696, 0.9271], ["H", 0.4225, 0.0341, 0.8679]]}, "structure_after_r2scan": {"lattice_angstrom": [[10.97, 0.0, 0.0], [-5.485, 9.5, 0.0], [0.0, 0.0, 23.531]], "sites_fractional": [["W", 0.1631, 0.7007, 0.0636], ["S", 0.8301, 0.3675, 0.996], ["S", 0.8315, 0.3701, 0.1285], ["W", 0.3296, 0.0351, 0.0648], ["S", 0.9978, 0.702, 0.9961], ["S", 0.9955, 0.7003, 0.1299], ["W", 0.1619, 0.1992, 0.0657], ["S", 0.83, 0.8673, 0.997], ["S", 0.8308, 0.8675, 0.1301], ["W", 0.3295, 0.5331, 0.0646], ["S", 0.9974, 0.1999, 0.9974], ["S", 0.994, 0.2012, 0.1311], ["W", 0.4968, 0.8685, 0.0643], ["S", 0.1651, 0.5346, 0.9965], ["S", 0.1624, 0.534, 0.1305], ["W", 0.4966, 0.3674, 0.065], ["S", 0.1642, 0.0358, 0.9976], ["S", 0.1622, 0.0323, 0.1319], ["W", 0.6639, 0.7002, 0.0641], ["S", 0.3273, 0.363, 0.9997], ["S", 0.3298, 0.3672, 0.1322], ["W", 0.8289, 0.034, 0.0637], ["S", 0.4976, 0.7023, 0.9991], ["S", 0.4972, 0.7006, 0.1309], ["W", 0.6636, 0.201, 0.0633], ["S", 0.3302, 0.8699, 0.9981], ["S", 0.3287, 0.8668, 0.1312], ["W", 0.8301, 0.5351, 0.0625], ["S", 0.4956, 0.2014, 0.9976], ["S", 0.4981, 0.2012, 0.131], ["W", 0.9976, 0.8679, 0.0635], ["S", 0.6609, 0.5334, 0.9968], ["S", 0.6653, 0.5348, 0.1308], ["W", 0.9972, 0.3681, 0.063], ["S", 0.6626, 0.0334, 0.9966], ["S", 0.6632, 0.035, 0.1304], ["O", 0.6408, 0.11, 0.3293], ["O", 0.7368, 0.1197, 0.4682], ["O", 0.0585, 0.6451, 0.26], ["O", 0.264, 0.1747, 0.5497], ["Sc", 0.6734, 0.7358, 0.4034], ["O", 0.2144, 0.9271, 0.851], ["Sc", 0.5986, 0.7072, 0.5487], ["Sc", 0.2376, 0.0784, 0.8007], ["O", 0.6001, 0.8504, 0.3628], ["Sc", 0.8287, 0.0214, 0.5192], ["O", 0.3787, 0.0947, 0.6436], ["O", 0.2029, 0.4975, 0.6936], ["Sc", 0.2309, 0.3701, 0.5372], ["Sc", 0.2216, 0.1672, 0.6387], ["O", 0.7558, 0.6343, 0.4541], ["Sc", 0.9727, 0.8879, 0.7193], ["O", 0.4205, 0.1359, 0.7581], ["O", 0.0416, 0.6885, 0.4508], ["Sc", 0.066, 0.2915, 0.3992], ["Sc", 0.5309, 0.4179, 0.4629], ["O", 0.4488, 0.4971, 0.5344], ["Mg", 0.1819, 0.8414, 0.2846], ["O", 0.0944, 0.3692, 0.822], ["O", 0.3856, 0.5543, 0.7871], ["Sc", 0.0319, 0.2023, 0.7752], ["Sc", 0.8843, 0.6526, 0.2776], ["O", 0.7656, 0.8589, 0.7202], ["Sc", 0.7801, 0.529, 0.7711], ["O", 0.3818, 0.7613, 0.8871], ["O", 0.5193, 0.071, 0.5372], ["O", 0.4978, 0.5304, 0.395], ["O", 0.5363, 0.0833, 0.8661], ["Sc", 0.911, 0.8263, 0.5932], ["Sc", 0.5555, 0.9112, 0.8395], ["Sc", 0.3288, 0.1066, 0.3709], ["Sc", 0.3483, 0.4408, 0.7145], ["Mg", 0.5443, 0.1985, 0.2802], ["O", 0.3923, 0.2095, 0.4463], ["Sc", 0.0768, 0.5502, 0.3336], ["O", 0.5869, 0.4967, 0.7386], ["Mg", 0.571, 0.1777, 0.4616], ["Sc", 0.0049, 0.3385, 0.6343], ["O", 0.7684, 0.0496, 0.8076], ["O", 0.2397, 0.7558, 0.3486], ["O", 0.1697, 0.171, 0.3645], ["Sc", 0.4528, 0.9058, 0.3366], ["O", 0.974, 0.4038, 0.4147], ["O", 0.2026, 0.6522, 0.8001], ["O", 0.9754, 0.5797, 0.7487], ["Mg", 0.3343, 0.5605, 0.4203], ["Mg", 0.3302, 0.3693, 0.3497], ["Mg", 0.6389, 0.8824, 0.6592], ["O", 0.9668, 0.9344, 0.517], ["O", 0.2071, 0.2315, 0.7316], ["O", 0.0218, 0.874, 0.2873], ["Mg", 0.7221, 0.0482, 0.3924], ["O", 0.2561, 0.3615, 0.4516], ["O", 0.4743, 0.7834, 0.5745], ["Sc", 0.262, 0.5468, 0.8517], ["O", 0.7003, 0.6178, 0.5946], ["O", 0.2635, 0.8564, 0.5242], ["O", 0.7101, 0.6797, 0.317], ["O", 0.0198, 0.0209, 0.7957], ["O", 0.0488, 0.9758, 0.6448], ["O", 0.6151, 0.0507, 0.6706], ["Sc", 0.1793, 0.1318, 0.4697], ["O", 0.7112, 0.4504, 0.2646], ["O", 0.9722, 0.3719, 0.2762], ["Mg", 0.9021, 0.2944, 0.4958], ["O", 0.6922, 0.3053, 0.7583], ["O", 0.911, 0.4678, 0.5162], ["O", 0.6543, 0.3623, 0.4107], ["Sc", 0.814, 0.5024, 0.5797], ["O", 0.3041, 0.6897, 0.4639], ["Mg", 0.5298, 0.4089, 0.5855], ["Sc", 0.0426, 0.6715, 0.6684], ["O", 0.4404, 0.9835, 0.4182], ["Sc", 0.4558, 0.8737, 0.4993], ["O", 0.213, 0.4626, 0.3533], ["O", 0.945, 0.481, 0.6385], ["O", 0.7569, 0.8894, 0.5914], ["O", 0.6271, 0.7608, 0.8455], ["Sc", 0.8573, 0.5012, 0.4335], ["O", 0.8881, 0.7422, 0.7976], ["Sc", 0.6488, 0.1686, 0.5992], ["O", 0.8431, 0.2034, 0.5778], ["Mg", 0.3557, 0.6973, 0.742], ["Sc", 0.546, 0.5486, 0.8317], ["O", 0.6569, 0.3423, 0.633], ["O", 0.8245, 0.9829, 0.2611], ["O", 0.1753, 0.5128, 0.5669], ["O", 0.9057, 0.1428, 0.3513], ["O", 0.3631, 0.0164, 0.2986], ["O", 0.6919, 0.2181, 0.2256], ["O", 0.6717, 0.4677, 0.8438], ["O", 0.9287, 0.2574, 0.7176], ["O", 0.4809, 0.8976, 0.7626], ["O", 0.4875, 0.6677, 0.6749], ["Mg", 0.3343, 0.0365, 0.5609], ["O", 0.6267, 0.3685, 0.5249], ["Sc", 0.371, 0.9643, 0.7064], ["Sc", 0.7236, 0.1446, 0.7433], ["O", 0.4134, 0.3595, 0.6526], ["O", 0.6444, 0.831, 0.481], ["Sc", 0.9833, 0.0043, 0.332], ["O", 0.2689, 0.7645, 0.6708], ["O", 0.1369, 0.2762, 0.6116], ["O", 0.0014, 0.7046, 0.5804], ["O", 0.8755, 0.8989, 0.3991], ["Sc", 0.3212, 0.6449, 0.6245], ["O", 0.4869, 0.819, 0.2604], ["O", 0.893, 0.5738, 0.3523], ["Sc", 0.1197, 0.6482, 0.5211], ["O", 0.3773, 0.2659, 0.8447], ["O", 0.1605, 0.8915, 0.7378], ["Sc", 0.0931, 0.7588, 0.8062], ["Mg", 0.235, 0.8242, 0.4274], ["Mg", 0.063, 0.4689, 0.7564], ["Sc", 0.5287, 0.2909, 0.6991], ["O", 0.1594, 0.9629, 0.4221], ["Sc", 0.643, 0.4693, 0.3387], ["Sc", 0.8039, 0.8783, 0.8061], ["O", 0.0183, 0.1971, 0.487], ["O", 0.8756, 0.7035, 0.679], ["Mg", 0.67, 0.6543, 0.6811], ["Sc", 0.9584, 0.8148, 0.4513], ["Mg", 0.6457, 0.8036, 0.2865], ["O", 0.4495, 0.2929, 0.3237], ["Sc", 0.8093, 0.1711, 0.2805], ["O", 0.4055, 0.5094, 0.8967], ["Mg", 0.5586, 0.2584, 0.8284], ["H", 0.7278, 0.3206, 0.2272], ["H", 0.8549, 0.966, 0.2248], ["H", 0.9698, 0.4314, 0.2461], ["H", 0.4412, 0.8055, 0.2244], ["H", 0.358, 0.2896, 0.8818], ["H", 0.3196, 0.8007, 0.8863], ["H", 0.452, 0.5865, 0.9235], ["H", 0.4358, 0.038, 0.8743]]}, "definitions": "The barrier for holes is the channel's valence edge less the insulator's, and that for electrons is the insulator's conduction edge less the channel's. By our own rule, the glass's valence edge passes over one filled level for every 20 anions, which in oxides usually puts it 0.2 to 0.7 eV under the highest, and with nitrogen can put it further. Its conduction edge passes over up to as many empty levels that are spread over fewer than ten atoms.", "run_times": ["r²SCAN and HSE06 on the channel in our DFT code, 2 runs (3 to 12 atoms): 22 to 28 s each on 16 vCPUs (AMD EPYC, Intel Xeon).", "melt, quench and vibrations of the glass with PET-MAD, 6 runs (113 atoms): 2,331 to 2,720 s each on 4 vCPUs (AMD EPYC).", "r²SCAN relaxation of the glass in our DFT code, 6 runs (113 atoms): 90 to 636 s each on 16 vCPUs (AMD EPYC).", "levels of the glass in our DFT code, once with HSE06 and twice with dielectric-dependent PBE0, 6 runs (113 atoms): 336 to 521 s each on 16 vCPUs (AMD EPYC).", "melt and quench of the film with PET-MAD, 16 runs (139 atoms): 885 to 2,662 s each on 4 vCPUs (AMD EPYC, Intel Xeon).", "relaxation of the sheet on the film with PET-MAD and D3, 16 runs (175 atoms): 467 to 805 s each on 4 vCPUs (AMD EPYC).", "r²SCAN+rVV10 relaxation of the stack in our DFT code, 16 runs (175 atoms): 71 to 154 s each on 16 vCPUs (AMD EPYC, Intel Xeon)."]}